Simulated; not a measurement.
{"formula": "MnPt6Cu", "space_group": "P4/mmm", "property": "plasma frequency and Fermi velocity", "method": {"name": "r²SCAN", "program": "The DFT code and BoltzTraP2 26.3.1", "known_error": "In our tests on 28 metals, its plasma frequencies missed the measured ones by 13% in the median and were mostly too high, most of all in the magnets Fe and FeSn, at 1.7 and 2.6 times the measured."}, "notes": ["BoltzTraP2 interpolated the bands from 1467 irreducible k-points. The sums over the Fermi surface are at 300 K, without spin–orbit coupling. The plasma frequency is Drude's, unscreened. All electrons are taken to have one mean free path λ, which isn't calculated. Correlations that make electrons heavier are left out.", "These are the figures of the magnetic order that is given, and can change much with that order.", "The remaining notes are on the crystal's structure and ground state.", "r²SCAN can give a metal moments that are too large, or that the real one lacks, and can choose the wrong order."], "caution": "The crystal's structure or ground state is in some doubt; see the notes after the results.", "values": {"plasma_frequency_eV": 4.7, "rms_fermi_velocity_1e5_m_per_s": 3.86, "resistivity_times_mean_free_path_1e-16_ohm_m2": 9.7, "lowest_plasma_frequency_eV": 4.45, "highest_plasma_frequency_eV": 4.82, "resistivity_times_mean_free_path_along_best_axis_1e-16_ohm_m2": 9.2, "resistivity_times_mean_free_path_along_worst_axis_1e-16_ohm_m2": 10.9}, "structure": {"cell": {"a": 3.89, "c": 7.764}, "sites": [["Mn", "1a", 0, 0, 0], ["Pt", "1c", 0.5, 0.5, 0], ["Pt", "1d", 0.5, 0.5, 0.5], ["Pt", "4i", 0, 0.5, 0.2524], ["Cu", "1b", 0, 0, 0.5]], "relaxed_in": "r²SCAN", "starting_structure": "a calculated one from the Alexandria database"}, "ground_state": {"method": "r²SCAN", "program": "dft", "energy_above_hull_meV_per_atom": 1, "magnetic_order": "antiferromagnetic"}, "notes_on_the_results": {"notes": ["The plasma frequency is 4.82 eV in the ab plane and 4.45 along c, with a root mean square of 4.70. On their own k-mesh, these sums have 0.83 states per eV and atom at the Fermi level.", "The resistivity times λ is 9.20 × 10⁻¹⁶ Ω m² in the ab plane and 10.9 along c, with a harmonic mean of 9.70.", "The remaining notes are on the crystal's structure and ground state.", "Learned potentials relaxed some other structures of this formula and put them higher, and DFT didn't calculate them, so one may still be lower."]}, "run_times": {"this_property": ["r²SCAN single point with band energies, 14 runs (16 atoms, 392 k-points, spin-polarised): from 29 s (bands at 44 k-points) to 92 s (bands at 320 k-points) on 16 vCPUs, summing to 15 min.", "BoltzTraP2, band interpolation and Boltzmann transport, 5 runs (16 atoms, 24 bands): from 7 s (225 irreducible k-points) to 24 s (1,467 irreducible k-points) on 4 vCPUs (Intel Xeon), summing to 61 s.", "Together these used 4.0 vCPU-hours."]}}